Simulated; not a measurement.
{"formula": "Ca2PN3", "space_group": "Cmce", "property": "Seebeck coefficient against doping and temperature", "of": {"carriers": "electrons"}, "method": {"name": "Boltzmann equation at a constant relaxation time, on r²SCAN's bands with spin–orbit coupling", "program": "The DFT code and BoltzTraP2 26.3.1", "known_error": "In our only tests with gaps over 1 eV in r²SCAN, on three oxides and TiCoSb, whose gaps reach 2.2 eV, it fell short of all 14 measured coefficients, typically by a third. Our checks add no k-points between the lines that a note describes, so a value can occasionally be off by several times what they show, above all where many bands cross near an edge, as in a supercell."}, "notes": ["Each mass is that of one parabolic band with as many electrons and the same conductivity or Seebeck coefficient.", "The values without an axis are for grains of all orientations side by side.", "While one sign of carrier conducts, the coefficient depends on how the relaxation time changes with energy, and not on its length. The second set of values has scattering in proportion to the density of states, which in doped crystals missed measurements by more, nearly always falling short, and sometimes had the wrong sign.", "Doping only moves the Fermi level in the static crystal's bands, which is crude at 10²¹ per cm³. Phonon drag and polarons are left out, and whether the crystal can be so doped or so heated isn't calculated.", "The remaining notes are on the crystal's structure and ground state.", "The gap in r²SCAN is typically 20 to 30% too narrow, by our tests."], "caution": "Some of these results are doubtful; see the notes after them.", "structure": {"cell": {"a": 5.188, "b": 10.301, "c": 11.251}, "sites": [["Ca", "8f", 0, 0.0524, 0.1424], ["Ca", "8f", 0, 0.1377, 0.5741], ["P", "8f", 0, 0.2445, 0.3349], ["N", "8e", 0.25, 0.2887, 0.25], ["N", "8f", 0, 0.0888, 0.3597], ["N", "8f", 0, 0.1603, 0.9496]], "relaxed_in": "r²SCAN", "starting_structure": "a calculated one from the Materials Project"}, "values": {"net_doping_per_cm3": [1e+18, 1e+19, 1e+20, 1e+21], "seebeck_coefficient_microvolt_per_K": {"300 K": [-452, -260, -119, -57], "600 K": [-592, -397, -223, -104], "900 K": [-680, -482, -294, -140]}, "seebeck_coefficient_with_scattering_by_density_of_states_microvolt_per_K": {"300 K": [-389, -197, -29, -18], "600 K": [-484, -287, -107, -42], "900 K": [-558, -361, -175, -70]}, "seebeck_coefficient_by_axis_microvolt_per_K": {"a": {"300 K": [-466, -276, -150, -68], "600 K": [-634, -438, -262, -119], "900 K": [-717, -519, -327, -156]}, "b": {"300 K": [-444, -250, -91, -57], "600 K": [-561, -366, -192, -104], "900 K": [-654, -458, -273, -141]}, "c": {"300 K": [-456, -266, -135, -47], "600 K": [-602, -406, -229, -88], "900 K": [-676, -478, -287, -120]}}, "conductivity_over_relaxation_time_1e18_per_ohm_m_s": {"300 K": [0.045, 0.45, 4.0, 28], "600 K": [0.037, 0.37, 3.5, 27], "900 K": [0.032, 0.31, 3.0, 26]}, "conductivity_over_relaxation_time_by_axis_1e18_per_ohm_m_s": {"a": {"300 K": [0.026, 0.26, 2.7, 29], "600 K": [0.027, 0.27, 2.8, 28], "900 K": [0.028, 0.28, 2.8, 28]}, "b": {"300 K": [0.067, 0.67, 5.4, 24], "600 K": [0.047, 0.47, 4.0, 24], "900 K": [0.035, 0.34, 3.2, 24]}, "c": {"300 K": [0.042, 0.42, 4.0, 31], "600 K": [0.038, 0.38, 3.6, 28], "900 K": [0.032, 0.32, 3.1, 25]}}, "fermi_level_above_the_conduction_band_bottom_eV": {"300 K": [-0.07, 0.0, 0.1, 0.27], "600 K": [-0.21, -0.09, 0.05, 0.25], "900 K": [-0.38, -0.2, -0.02, 0.23]}, "conductivity_mass_in_electron_masses": {"300 K": [0.63, 0.63, 0.7, 1.0], "600 K": [0.75, 0.76, 0.81, 1.1], "900 K": [0.89, 0.9, 0.93, 1.1]}, "seebeck_mass_in_electron_masses": {"300 K": [0.73, 0.74, 0.96, 1.9], "600 K": [1.1, 1.1, 1.3, 1.9], "900 K": [1.4, 1.4, 1.5, 1.8]}, "highest_power_factor_over_relaxation_time_1e10_W_per_m_K2_s": {"300 K": 9.2, "600 K": 29, "900 K": 50}, "doping_at_that_power_factor_per_cm3": {"300 K": 8e+20, "600 K": 9e+20, "900 K": 1e+21}, "seebeck_coefficient_at_that_power_factor_microvolt_per_K": {"300 K": -64, "600 K": -109, "900 K": -140}, "with_a_coefficient_of_at_least_100_microvolt_per_K": {"highest_power_factor_over_relaxation_time_1e10_W_per_m_K2_s": {"300 K": 6.8}, "doping_at_that_power_factor_per_cm3": {"300 K": 2e+20}, "seebeck_coefficient_at_that_power_factor_microvolt_per_K": {"300 K": -101}}, "gap_of_these_bands_eV": 3.09}, "ground_state": {"method": "r²SCAN", "program": "dft", "energy_above_hull_meV_per_atom": 0, "magnetic_order": "none"}, "notes_on_the_results": {"notes": ["The bands have a gap of 3.09 eV, against a gap of 3.09 eV without spin–orbit coupling.", "Within 0.3 eV of their bottom, the conduction bands have minima at the zone-boundary point k = (0, 1, 0) (one valley), at a point near k = (0, 0.57, 0) (2 valleys, 0.11 eV higher), at a point near k = (0, 0.81, 0) (2 valleys, 0.17 eV higher) and at the zone-boundary point k = (0, 1, 0) (one valley, 0.23 eV higher). Here k is in the reciprocal axes of the conventional cell. Valleys with a barrier of under 15 meV between them count as one. Where two bands cross, the interpolation can make the crossing look like a valley.", "The sums count the calculated bands' states within 1.2 eV of the band edges, with BoltzTraP2's limit on the Fermi function's argument (fd._FD_XMAX) set to 60. For the second set, our script finds the mean squared velocity at each energy in bins of 0.005 meV, on up to eight randomly shifted k-meshes.", "BoltzTraP2 interpolated the bands from 472 k-points that symmetry leaves distinct, and misses further points near the edges by about 1 meV. The crystal's lattice planes lie up to 11.3 Å apart, so each k-point near a band edge was put on a line of 12 across the zone, at right angles to those planes. As a check, the sums were repeated with lines of half as many, and with a Fourier series that is smoother from one line to the next, each time with other random shifts. That changes the given tables of Seebeck coefficients and conductivities by 2% or less, with a coefficient's size taken as at least 86 μV/K and at most 500.", "The highest power factor is sought among the dopings of 10¹⁷ to 10²¹ per cm³ that give the coefficient the carriers' own sign, and leave the Fermi level within 0.5 eV of the gap. At 900 K it is still rising at one of those limits. At 300 K its coefficient is under 100 μV/K in size, so the carriers' own conduction of heat would leave a poor thermoelectric."]}, "run_times": {"this_property": ["r²SCAN+SOC single point with band energies, 5 runs (24 atoms, 30 k-points): from 30 s (bands at 34 k-points) to 2.8 min (bands at 125 k-points) on 16 vCPUs, summing to 8.5 min.", "BoltzTraP2, band interpolation and Boltzmann transport, 3 runs (24 atoms, 15 bands): from 22 s (472 irreducible k-points) to 28 s (387 irreducible k-points) on 4 vCPUs (AMD EPYC), summing to 72 s.", "BoltzTraP2, band interpolation and search for valleys (24 atoms, 15 bands, 227 irreducible k-points): 4 s on 4 vCPUs (AMD EPYC).", "Together these used 2.3 vCPU-hours."]}}